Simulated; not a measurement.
{"formula": "Fr3TcO4", "space_group": "Pmn2_1", "property": "band gap", "method": {"name": "HSE06, without phonons or spin–orbit coupling", "program": "dft", "known_error": "In our one test on a magnet of a 4d or 5d metal HSE06's gap was about 2 eV wider than the measured one, and in 44 magnetic insulators of 3d metals it missed by 0.7 eV on average."}, "notes": ["Whether the gap is direct is judged in the zone of the magnetic cell, which is twice as large as the crystal's primitive cell and folds its bands.", "Spin–orbit coupling, which is left out, may change this gap.", "The remaining notes are on the crystal's structure and ground state.", "Nearly all the compounds of Fr from which the hull is built are copies of like elements' compounds, so a missing competing phase is likelier than usual.", "r²SCAN+rVV10 can choose the wrong magnetic order, or give one to a crystal that really has none."], "caution": "Some of these results are doubtful; see the notes after them.", "structure": {"cell": {"a": 8.681, "b": 7.384, "c": 6.851}, "sites": [["Fr", "2a", 0, 0.0938, 0], ["Fr", "4b", 0.2348, 0.3603, 0.4924], ["Tc", "2a", 0, 0.8351, 0.481], ["O", "2a", 0, 0.0816, 0.455], ["O", "2a", 0, 0.735, 0.2347], ["O", "4b", 0.174, 0.7606, 0.6071]], "relaxed_in": "r²SCAN+rVV10", "starting_structure": "a guess, made by putting other elements into another crystal's structure, with its cell estimated from like compounds, by learned potentials and a fit to DFT's volumes"}, "values": {"band_gap_eV": 1.52, "gap_type": "direct", "least_direct_gap_eV": 1.52, "band_gap_with_spin_orbit_eV": null}, "ground_state": {"method": "r²SCAN+rVV10", "program": "dft", "energy_above_hull_meV_per_atom": 0, "band_gap_eV": 0.36, "band_gap_with_spin_orbit_eV": 0.35, "magnetic_order": "antiferromagnetic"}, "notes_on_the_results": {"notes": ["HSE06 can hold up moments and open a false gap in a compound of a 4d or 5d metal that is really a metal, as many ruthenates and molybdates are.", "HSE06 with spin–orbit coupling isn't set up here for magnets. The change that the coupling makes in r²SCAN+rVV10 would leave a gap of 1.52 eV, but what it does to this partly filled shell there needn't hold in HSE06.", "The remaining notes are on the crystal's structure and ground state.", "The crystal's relaxation moved far from the starting structure.", "Started from a learned potential's guess instead, DFT relaxes the crystal into another form, with space group Imm2 and 25.71 Å³ per atom, which is 31 meV per atom lower, and which the energy above the hull doesn't count.", "The ground state's band edges weren't searched for again with spin–orbit coupling, so its gap with that may be too wide."]}, "run_times": {"this_property": ["HSE06 single point with band energies (32 atoms, 4 k-points, bands at 1 k-point, spin-polarised): 43 s on 32 vCPUs (Intel Xeon)."]}}